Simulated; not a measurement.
{"formula": "CaSn4Te5", "space_group": "Immm", "property": "orbital make-up of the electronic states", "method": {"name": "r²SCAN+rVV10, with Löwdin's projections of the states", "program": "our DFT code", "known_error": "In our tests on 61 crystals, our DFT code and VASP agreed within 0.05 eV on a centre and 1 point on a share nine times in ten, but another choice of orbitals often changes a share by 10 to 60% of itself, and typically moves a centre by 0.1 eV, or by 0.3 for an early metal's d and 0.7 for a metal's p."}, "notes": ["Our DFT code projects the states on free atoms' orbitals, made orthogonal by Löwdin's method, and our own script averages over energy, so counts and shares are approximate.", "A shell's centre is the mean energy of the middle 80% of its filled states, over all its element's atoms, and its marks are the means around their 10% and 90% points. Its count includes its share of the bonds, so a formally empty shell has one too.", "Energies are from the valence-band top, and states are counted down to −17 eV. A shell may have gaps between its marks, so its centre is a mean and needn't be a level. Weight in a distant band can pull a mark far out, and the centre too.", "The shares of the highest filled and the lowest empty state are means over any states that are degenerate with them. Those within 0.3 eV can differ, since a flatter band nearby can outweigh that state.", "The rest of the states lies in shells that aren't named, such as most elements' outer s, or in no orbital, as between the atoms. Most metals' empty p shells aren't projected on, so their neighbours' counts and shares take in part of that weight.", "The empty d shell of Ca is projected on for the shares, and not for the counts.", "The d shell of Ca is wide enough to take in part of the neighbours' states, so its weight in the filled states can be too high.", "These states are calculated without spin–orbit coupling, which would split Sn 5p and Te 5p, and could mix or swap the make-up of the band edges.", "The remaining notes are on the crystal's structure and ground state.", "The ground state's two gaps alone don't show whether spin–orbit coupling has inverted the bands.", "With spin–orbit coupling a gap in r²SCAN+rVV10 is usually too narrow, unless the bands are inverted, so it needn't be nearer the real one than the gap without."], "caution": "The crystal's structure or ground state is in some doubt; see the notes after the results.", "structure": {"cell": {"a": 4.485, "b": 6.333, "c": 22.481}, "sites": [["Ca", "2a", 0, 0, 0], ["Sn", "4i", 0, 0, 0.2009], ["Sn", "4i", 0, 0, 0.3999], ["Te", "2d", 0.5, 0, 0.5], ["Te", "4j", 0.5, 0, 0.1003], ["Te", "4j", 0.5, 0, 0.3005]], "relaxed_in": "r²SCAN+rVV10", "starting_structure": "a calculated one from the Alexandria database"}, "values": {"filled_shells": {"Sn 5s": {"electrons_per_atom": 1.9, "centre_eV": -6.46, "lower_mark_eV": -9.5, "upper_mark_eV": -1.2}, "Sn 5p": {"electrons_per_atom": 1.9, "centre_eV": null, "lower_mark_eV": null, "upper_mark_eV": -1.7}, "Te 5s": {"electrons_per_atom": 1.8, "centre_eV": -11.61, "lower_mark_eV": -12.3, "upper_mark_eV": -8.5}, "Te 5p": {"electrons_per_atom": 4.5, "centre_eV": -2.98, "lower_mark_eV": -6.0, "upper_mark_eV": -1.3}}, "shares_within_0.3_eV_of_the_valence_band_top_percent": {"Te 5p": 47, "Sn 5s": 29, "Sn 5p": 14, "Ca 3d": 5, "Te 5s": 2, "the rest": 3}, "shares_within_0.3_eV_of_the_conduction_band_bottom_percent": {"Sn 5p": 80, "Te 5s": 11, "Te 5p": 4, "Ca 3d": 1, "Sn 5s": 1, "the rest": 5}, "shares_of_the_highest_filled_state_percent": {"Te 5p": 51, "Sn 5s": 33, "Ca 3d": 7, "Sn 5p": 5, "Te 5s": 2, "the rest": 3}, "shares_of_the_lowest_empty_state_percent": {"Sn 5p": 81, "Te 5s": 15, "the rest": 4}}, "ground_state": {"method": "r²SCAN+rVV10", "program": "our DFT code", "energy_above_hull_meV_per_atom": 19, "magnetic_order": "none"}, "notes_on_the_results": {"notes": ["Part of Sn 5p lies far down, among the s bands, which pull its lower mark down to −11.0 eV, and can pull its centre too, which comes out at −4.15 eV, so neither is given as a value.", "The remaining notes are on the crystal's structure and ground state.", "In r²SCAN+rVV10, a gap as narrow as this crystal's is often half the real one, or less."]}, "run_times": {"this_property": ["Our DFT code, r²SCAN+rVV10 single point with density of states, 2 runs (10 atoms, 7×7×7 k-mesh, 13×13×13 k-mesh for the density of states): 58 to 62 s each on 16 vCPUs (AMD EPYC).", "Of these, the runs added for the analysis of the shells (methods run: r²SCAN+rVV10) used 17 vCPU-minutes.", "Of these, the runs added for the analysis of the band edges (methods run: r²SCAN+rVV10) used 15 vCPU-minutes.", "A calculation may also rest on runs that weren't added for it."]}}